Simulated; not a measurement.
{"title": "Be dissolved in RhSi", "series": ["Be in silicides, between the sites", "Be in silicides, on a metal's site", "Be in silicides, on a non-metal's site", "Guests in RhSi, between the sites", "Guests in RhSi, on the Rh site", "Guests in RhSi, on the Si site"], "method": "Plane-wave PAW DFT in our DFT code, in a neutral periodic cell of the ideal crystal, of fixed size, at 0 K, with no zero-point energy or spin–orbit coupling. The learned potential PET-OMat-S 1.0 proposed starting structures, and gives none of the values. r²SCAN relaxed them with quicker settings: a 2×2×2 k-mesh, a smearing of 0.2 eV, coarser grids, larger cores for a host's late metals, and plane waves that fade out around 390 eV. r²SCAN's energies are single points at those structures, on a 6×6×5 mesh (interpolated from a coarser one) with that cutoff at 450 eV and a search for lower electronic and magnetic states, and are extrapolated from a smearing of 0.1 eV to none. PBEsol, RPBE and optB86b-vdW gave single points on the coarse mesh, with spin only where r²SCAN has moments and with those structures stretched to each one's own lattice, and take r²SCAN's correction for the mesh.", "definitions": "A solution energy is that of putting one guest atom in the crystal, and is positive where that costs energy. The guest comes from hexagonal close-packed Be. A removed host atom goes to a reservoir at either of two limits. Each is where the host meets that pure element (face-centred cubic Rh; diamond-cubic Si) or, if that comes first, where the other element's vacancies cost nothing. Each method has its own limits, which are named as in r²SCAN. These are outer bounds, which ignore antisites, the host's other compounds and any that the guest would form. A relaxation volume is by how much the defect would swell the crystal at a fixed shape (which the bulk modulus also assumes), from the cell's pressure. The strain energy is roughly what that swelling would take off the solution energy, and hasn't been taken off. A route's highest saddle includes the making of any vacancy, and so is its activation energy in equilibrium, along its easiest direction. Routes and sites that aren't listed aren't compared, and may be lower.", "known_errors": "These solution energies haven't been checked against measurements. Interstitials' barriers in compounds haven't been checked against measurements. In compounds, activation energies were on average 51% off the measured ones, and 9 of 10 were too high. That misses our mark for the values. In tests, a final mesh 1.6 times as dense moved 9 solution energies by 0.03 eV on average (0.9% of their size, and 0.06 eV at most). Cells of twice the size moved 15 solution energies by 0.05 eV on average (1.4% of their size, and 0.19 eV at most). VASP in our DFT code's place moved 9 solution energies by 0.01 eV on average (0.3% of their size, and 0.03 eV at most).", "host": {"name": "RhSi", "structure": "MnP type", "space_group": "Pnma (62)", "r²SCAN lattice constants, Å": [5.545, 3.092, 6.376], "r²SCAN bulk modulus, GPa": 218, "supercell": "96 sites, at least 11.26 Å from their images", "formation energy, eV per atom": {"r²SCAN": -0.85, "PBEsol": -0.88, "RPBE": -0.79, "optB86b-vdW": -0.78}, "r²SCAN mean Bader charges, e": {"Rh": -0.81, "Si": 0.81}, "r²SCAN chemical potentials, in eV from the pure elements'": {"Rh-rich": {"Rh": 0.0, "Si": -1.69}, "Si-rich": {"Rh": -1.69, "Si": 0.0}}}, "sites": {"on the Rh site": {"solution energy, eV": {"against pure Rh": {"r²SCAN": 2.29, "PBEsol": 2.2, "RPBE": 2.1, "optB86b-vdW": 2.09}, "Rh-rich": {"r²SCAN": 2.29, "PBEsol": 2.2, "RPBE": 2.1, "optB86b-vdW": 2.09}, "Si-rich": {"r²SCAN": 0.6, "PBEsol": 0.43, "RPBE": 0.52, "optB86b-vdW": 0.52}}, "agreement": "r²SCAN, PBEsol, RPBE and optB86b-vdW put its value against pure Rh from 2.09 to 2.29 eV, a spread of 9% of r²SCAN's value.", "in r²SCAN": {"guest's nearest atoms' distances, Å": {"Si": [2.4, 2.48, 2.48, 2.53, 2.54, 2.61], "Rh": [2.69, 2.77, 2.78, 2.82, 3.1, 3.12]}, "guest's moment, μB": 0.0, "relaxation volume, Å³": -1.7, "those distances in the perfect crystal, Å": {"Si": [2.41, 2.41, 2.42, 2.47, 2.51, 2.51], "Rh": [2.84, 2.84, 3.01, 3.01, 3.09, 3.09]}, "guest's distance from the site, Å": 0.16, "largest move of a host atom, Å": 0.14, "strain energy of the fixed cell, eV": 0.0, "atoms around the guest (x y z from it, Å)": "Si -1.85 0.01 -1.53; Si 1.72 -1.60 -0.78; Si 1.72 1.62 -0.77; Si -1.09 -1.55 1.69; Si -1.09 1.56 1.68; Si 0.95 0.01 2.44; Rh 2.59 0.01 0.72; Rh -0.08 -1.48 -2.34; Rh -0.08 1.50 -2.34; Rh -2.72 0.01 0.76; Rh -0.06 -3.10 0.17; Rh -0.06 3.11 0.17"}}, "on the Si site": {"solution energy, eV": {"against pure Si": {"r²SCAN": 1.16, "PBEsol": 1.2, "RPBE": 1.04, "optB86b-vdW": 1.08}, "Rh-rich": {"r²SCAN": -0.53, "PBEsol": -0.57, "RPBE": -0.54, "optB86b-vdW": -0.49}, "Si-rich": {"r²SCAN": 1.16, "PBEsol": 1.2, "RPBE": 1.04, "optB86b-vdW": 1.08}}, "agreement": "r²SCAN, PBEsol, RPBE and optB86b-vdW put its value against pure Si from 1.04 to 1.20 eV, a spread of 14% of r²SCAN's value.", "in r²SCAN": {"guest's nearest atoms' distances, Å": {"Rh": [2.39, 2.43, 2.43, 2.47, 2.52, 2.52], "Si": [2.58, 2.58, 3.02, 3.02]}, "guest's Bader charge, e": 1.5, "guest's Bader volume, Å³": 2.7, "guest's moment, μB": 0.0, "relaxation volume, Å³": -4.0, "those distances in the perfect crystal, Å": {"Rh": [2.41, 2.41, 2.42, 2.47, 2.51, 2.51], "Si": [2.66, 2.66, 3.09, 3.09]}, "guest's distance from the site, Å": 0.04, "largest move of a host atom, Å": 0.08, "strain energy of the fixed cell, eV": 0.01, "atoms around the guest (x y z from it, Å)": "Rh 1.77 0.00 -1.61; Rh -1.06 -1.50 1.59; Rh -1.06 1.51 1.59; Rh -1.02 0.00 -2.25; Rh 1.73 -1.55 0.98; Rh 1.73 1.55 0.98; Si -2.01 -1.48 -0.65; Si -2.01 1.48 -0.65; Si 0.00 -3.02 0.04; Si 0.00 3.02 0.04"}}, "added, as an interstitial": {"solution energy, eV": {"r²SCAN": 0.25, "PBEsol": 0.38, "RPBE": 0.25, "optB86b-vdW": 0.28}, "agreement": "r²SCAN, PBEsol, RPBE and optB86b-vdW put it from 0.25 to 0.38 eV, a spread of 52% of r²SCAN's value.", "in r²SCAN": {"form": "The guest lies off the sites, 1.9 Å from the nearest.", "guest's nearest atoms' distances, Å": {"Si": [2.14, 2.14, 2.25, 2.35], "Rh": [2.29, 2.29, 2.31, 2.31, 2.45]}, "guest's Bader charge, e": 1.6, "guest's Bader volume, Å³": 1.7, "guest's moment, μB": 0.0, "relaxation volume, Å³": 7.1, "atoms around the guest (x y z from it, Å)": "Si 0.24 1.75 -1.21; Si 0.24 -1.75 -1.21; Si -0.56 0.00 2.18; Rh -1.52 1.61 0.58; Rh -1.52 -1.61 0.58; Rh 1.22 1.59 1.14; Rh 1.22 -1.59 1.14; Si 2.32 0.00 -0.35; Rh -1.49 0.00 -1.95; Rh 1.24 0.00 -2.57; Si -3.29 0.00 -0.34", "strain energy of the fixed cell, eV": 0.03}}}, "compared": {"Rh-rich": {"lowest of these sites": {"r²SCAN": "Si site", "PBEsol": "Si site", "RPBE": "Si site", "optB86b-vdW": "Si site"}, "each route's highest saddle over the guest on its lowest site, eV": {"as an interstitial": {"r²SCAN": 2.45, "PBEsol": 2.64, "RPBE": 2.36, "optB86b-vdW": 2.4}, "by Si vacancies": {"r²SCAN": 2.08, "PBEsol": 2.33, "RPBE": 1.89, "optB86b-vdW": 2.21}}, "lowest of these routes": {"r²SCAN": "by Si vacancies", "PBEsol": "by Si vacancies", "RPBE": "by Si vacancies", "optB86b-vdW": "by Si vacancies"}}, "Si-rich": {"lowest of these sites": {"r²SCAN": "interstitial", "PBEsol": "interstitial", "RPBE": "interstitial", "optB86b-vdW": "interstitial"}, "each route's highest saddle over the guest on its lowest site, eV": {"as an interstitial": {"r²SCAN": 1.67, "PBEsol": 1.7, "RPBE": 1.57, "optB86b-vdW": 1.64}, "by Si vacancies": {"r²SCAN": 4.69, "PBEsol": 4.92, "RPBE": 4.26, "optB86b-vdW": 4.59}}, "lowest of these routes": {"r²SCAN": "as an interstitial", "PBEsol": "as an interstitial", "RPBE": "as an interstitial", "optB86b-vdW": "as an interstitial"}}}, "run_times": ["r²SCAN relaxation of the perfect supercell, in our DFT code (96 atoms): 36 s on 16 vCPUs (AMD EPYC).", "r²SCAN single points at the full cutoff, on the fine mesh with a search for lower electronic states, and on the coarse mesh, in our DFT code, 8 runs (96 to 97 atoms): 27 to 88 s each on one H100.", "single points in PBEsol, RPBE, optB86b-vdW, in our DFT code, 4 runs (96 to 97 atoms): 8 to 26 s each on one H100.", "relaxations of a reference crystal or molecule in each functional, in our DFT code, 8 runs (1 to 8 atoms): 6 to 69 s each on 8 vCPUs (AMD EPYC, Intel Xeon).", "a search for single sites' forms with the learned potential PET-OMat-S 1.0, which only proposes structures, 2 runs (96 atoms): 39 to 52 s each on 4 vCPUs (Intel Xeon).", "r²SCAN relaxations of one site, in our DFT code, 2 runs (96 atoms): 37 to 52 s each on 8 vCPUs (AMD EPYC 9755).", "a search for forms and paths with the learned potential PET-OMat-S 1.0, which only proposes structures (97 atoms): 1,149 s on 8 vCPUs (AMD EPYC).", "a stretch of the search for the lowest path, which is many r²SCAN relaxations and elastic bands, in our DFT code (97 atoms): 92 s on one H100."]}